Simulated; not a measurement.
{"formula": "In3AsP2", "space_group": "Cc", "property": "quasiparticle band gap", "method": {"name": "G₀W₀ from r²SCAN, without phonons or spin–orbit coupling, but for the values that name the coupling", "program": "dft", "known_error": "In our tests on 16 semiconductors with heavy atoms, none an oxide, G₀W₀ from r²SCAN missed the measured band gap by 0.2 eV on average without spin–orbit coupling, and by 0.13 with it."}, "notes": ["For the gap with spin–orbit coupling, each band edge is moved as the coupling moves it in r²SCAN.", "The DFT code gives the quasiparticle levels, and our own scripts extrapolate them in plane waves and k-points and interpolate them onto a denser mesh of k-points."], "structure": {"cell": {"a": 7.286, "b": 12.624, "c": 7.284, "beta": 109.45}, "sites": [["In", "4a", 0, 0.083, 0], ["In", "4a", 0.0097, 0.2459, 0.5008], ["In", "4a", 0.0118, 0.4124, 0.0086], ["As", "4a", 0.3821, 0.0842, 0.1275], ["P", "4a", 0.3819, 0.2517, 0.6285], ["P", "4a", 0.3825, 0.417, 0.1282]], "relaxed_in": "r²SCAN+rVV10", "starting_structure": "a calculated one from the Alexandria database"}, "values": {"band_gap_eV": 1.04, "gap_type": "direct", "valence_top_at": "Γ", "conduction_bottom_at": "Γ", "least_direct_gap_eV": 1.04, "numerical_error_eV": 0.06, "quasiparticle_weight_at_valence_top": 0.76, "quasiparticle_weight_at_conduction_bottom": 0.78, "gap_between_the_same_states_in_r²SCAN_eV": 0.77, "gap_between_the_same_states_with_bare_exchange_eV": 5.5, "band_gap_with_spin_orbit_eV": 0.99, "least_direct_gap_with_spin_orbit_eV": 0.99}, "ground_state": {"method": "r²SCAN+rVV10", "program": "dft", "energy_above_hull_meV_per_atom": 2, "band_gap_eV": 0.74, "magnetic_order": "none"}, "notes_on_the_results": {"notes": ["G₀W₀ starts from r²SCAN without rVV10, whose gap on this structure is 0.77 eV.", "On 80 k-points, with the screening and the empty bands cut off at 100 eV, G₀W₀'s gap is an unconverged 1.08 eV. Extrapolating the mesh, from 36 and 80 points, changes that by +0.03 eV. Extrapolating the basis, by runs with harder PAW files and cutoffs of up to 260 eV on a coarser mesh, and by a remainder that is fitted to higher cutoffs in small cells, changes it by −0.07 eV. The numerical error is about ±0.06 eV, mostly from the basis."]}, "run_times": {"this_property": ["G₀W₀@r²SCAN quasiparticle energies with their ground state, 3 runs (12 atoms): from 28 s (24 k-points, 781 bands, 100 eV screening cutoff) to 47 s (36 k-points, 781 bands, 100 eV screening cutoff) on 16 vCPUs, summing to 2.0 min.", "G₀W₀@r²SCAN quasiparticle energies with their ground state, 2 runs (12 atoms, 4 k-points): 16 s (781 bands, 100 eV screening cutoff) and 29 s (860 bands, 105 eV screening cutoff) on 4 vCPUs (AMD EPYC).", "G₀W₀@r²SCAN quasiparticle energies with their ground state, 2 runs (12 atoms): 2.1 min (4 k-points, 3,095 bands, 260 eV screening cutoff) and 2.5 min (80 k-points, 781 bands, 100 eV screening cutoff) on 60 vCPUs (Intel Xeon).", "r²SCAN+rVV10 single point with band energies, 2 runs (12 atoms, 80 k-points): 35 s (bands at 18 k-points) and 38 s (bands at 23 k-points) on 4 vCPUs.", "r²SCAN single point, 2 runs (12 atoms): 7 s (36 k-points) and 27 s (5×5×5 k-mesh) on 4 vCPUs.", "r²SCAN single point with band energies (12 atoms, 80 k-points, bands at 129 k-points): 39 s on 4 vCPUs (AMD EPYC 9R45).", "r²SCAN single point with band energies (12 atoms, 80 k-points, bands at 5 k-points): 8 s on 16 vCPUs (Intel Xeon).", "r²SCAN+SOC single point with band energies (12 atoms, 60 k-points, with a search for the band edges over many further k-points): 4 s on one H100 GPU.", "Together these used 5.4 vCPU-hours and 4 s of an H100."]}}